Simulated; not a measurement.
{"material": "amorphous H₃₄Si₃₄N₃₂ at 2.326 g/cm³", "family": "covalent amorphous films", "design": {"base": "Si", "second": "H", "second_percent": 34, "third": "N", "third_percent": 32, "fourth": null, "fourth_percent": 0, "packing": 92}, "nominal_atomic_percent": {"H": 34.0, "N": 32.0, "Si": 34.0}, "method": "One cell of this glass, which learned potentials quenched from the melt and DFT then relaxed. One cell's values scatter about the glass's. Springs hindered gas molecules from forming while it was hot, and where there is Si they also hinder any O from bonding to C or H. The density is an input. So fast a quench leaves far more dangling bonds than a real film has, and the composition may really crystallise or unmix. VASP then calculated the cells in r²SCAN+rVV10 at one k-point, without spin. A cell counts as relaxed if no force is over 0.15 eV/Å. A learned potential proposes how the ions follow a strain or a field, and directions in which it slides are pinned. That can leave one cell's modulus a fifth too high. The moduli are Voigt's averages, an upper bound. Neighbours are counted within 0.4 Å of the sum of their covalent radii but not across four-membered rings, and their means are over the atoms other than hydrogen. The mean bond length averages each kind of bond's median, and leaves out bonds to hydrogen. The formation energy is from the elements' crystals and molecules, whose runs had their own cutoff and k-meshes, with no correction. The electrons' responses are plain r²SCAN's. The spectrum is of independent electrons on a finer mesh, with the empty bands raised by HSE06's shift. The index is at 633 nm, from ε∞ in a finite field, with that spectrum's dispersion. A defect's absorption can pull a cell's index below √ε∞.", "check_against_measurements": {"summary": "Against measurements on deposited films, at their measured densities, this method's mean error, and its root-mean-square error in a change, were: Young's modulus 15% high and 31% (9 cases, and 4 with no value); index 31% high and 76% (10 cases, and 7 with no value); dielectric constant κ 4% low and 23% (13 cases, and 1 with no value). Over amorphous materials of all sorts, they were 1% high and 2% for 50 bond lengths, and 1% high and 13% for 53 coordination numbers. The index did no better than predicting no change. No formation energy or thermal conductivity was compared.", "properties": {"Young's modulus": {"bar": "missed, with an error in a change of 31%, against a bar of 22% and 143% for predicting no change", "least_change_taken_as_resolved": "37%"}, "dielectric constant κ": {"bar": "missed, with an error in a change of 23%, against a bar of 15% and 40% for predicting no change", "least_change_taken_as_resolved": "27%"}, "mean bond length": {"bar": "missed, with an error in a change of 2.7% among films, against a bar of 2% and 22% for predicting no change", "least_change_taken_as_resolved": "4%"}, "mean coordination number": {"bar": "missed, with an error in a change of 13% (15% among films), against a bar of 10% and 69% for predicting no change", "least_change_taken_as_resolved": "17%"}}, "failed": {"refractive index": "an error in a change of 76%, against a bar of 3.5% and 18% for predicting no change"}}, "atoms_in_the_cell": {"H": 45, "N": 41, "Si": 45}, "density_g_per_cm3": 2.326, "youngs_modulus_gpa": 111.758, "mean_coordination": 3.523, "mean_bond_length_angstrom": 1.763, "formation_energy_ev_per_atom": -0.616, "pressure_gpa": 3.586, "static_dielectric_constant": 6.444, "refractive_index": 1.983, "bulk_modulus_gpa": 87.852, "shear_modulus_gpa": 43.385, "electronic_dielectric_constant": 3.798, "hse06_gap_between_levels_at_gamma_ev": 3.742, "failures": [], "structure_from_the_learned_potential": {"cubic_cell_side_angstrom": 11.037, "positions_angstrom": {"H": [[2.097, 10.246, 2.372], [6.693, 0.586, 2.047], [7.309, 2.084, 3.181], [1.676, 7.132, 8.917], [10.517, 8.378, 7.675], [5.705, 8.487, 5.428], [6.206, 7.002, 3.483], [9.881, 5.098, 5.458], [9.836, 8.709, 1.469], [11.018, 10.102, 2.007], [5.817, 6.833, 9.409], [6.705, 5.354, 7.74], [4.222, 8.189, 9.345], [4.755, 4.579, 6.955], [9.28, 7.161, 6.094], [2.022, 8.346, 4.669], [8.132, 1.162, 0.508], [1.692, 8.773, 7.979], [7.382, 6.828, 5.572], [8.732, 4.395, 7.825], [3.93, 8.571, 7.05], [6.118, 4.127, 3.042], [6.839, 5.466, 1.213], [4.04, 6.819, 4.133], [6.794, 0.506, 9.876], [6.274, 5.308, 5.304], [1.39, 0.209, 0.649], [6.455, 9.552, 3.13], [3.407, 10.607, 4.031], [5.052, 10.683, 1.451], [5.145, 9.863, 10.332], [10.29, 6.025, 7.892], [4.884, 6.14, 1.86], [4.495, 3.889, 9.627], [8.186, 1.376, 4.751], [5.162, 8.085, 0.543], [9.078, 9.351, 10.981], [1.255, 9.191, 0.268], [0.379, 6.892, 5.604], [2.708, 4.075, 6.674], [2.209, 5.807, 5.245], [7.535, 7.722, 0.63], [10.805, 8.926, 9.865], [9.788, 7.14, 9.961], [7.642, 5.424, 9.938]], "N": [[7.881, 2.772, 9.61], [8.625, 3.561, 1.297], [8.669, 7.921, 3.651], [8.105, 7.516, 8.4], [0.305, 7.385, 2.994], [0.347, 0.705, 3.998], [7.944, 9.791, 5.849], [10.308, 3.32, 3.578], [0.669, 2.121, 10.371], [3.393, 1.838, 5.458], [6.147, 9.419, 7.941], [1.93, 10.628, 6.158], [2.868, 7.895, 1.702], [5.241, 1.787, 8.24], [10.641, 9.312, 4.956], [0.731, 2.626, 5.858], [3.969, 1.166, 10.699], [8.877, 10.198, 8.573], [8.167, 5.294, 3.488], [4.568, 1.995, 2.711], [10.126, 0.48, 6.393], [10.311, 1.397, 1.596], [4.101, 4.225, 4.44], [0.626, 11.006, 8.645], [1.854, 4.594, 9.763], [6.242, 2.782, 5.726], [9.342, 6.246, 1.325], [0.803, 6.603, 0.332], [3.557, 6.186, 10.658], [10.158, 4.581, 10.085], [0.486, 3.903, 1.24], [7.443, 1.065, 7.271], [8.82, 10.59, 3.226], [5.143, 10.97, 5.93], [10.442, 2.571, 8.19], [2.294, 5.482, 2.64], [3.295, 3.571, 0.866], [3.459, 10.576, 8.524], [2.013, 2.823, 3.279], [2.376, 1.994, 8.165], [6.074, 2.708, 0.845]], "Si": [[6.238, 9.612, 6.199], [0.33, 10.798, 5.431], [4.23, 10.56, 0.225], [0.614, 2.401, 4.165], [3.162, 5.638, 4.131], [3.773, 1.206, 8.942], [10.162, 3.066, 1.897], [10.365, 0.145, 2.742], [4.472, 9.183, 8.303], [0.079, 0.774, 0.221], [2.007, 3.933, 1.993], [9.142, 4.277, 4.469], [10.219, 6.133, 10.907], [5.799, 1.384, 6.632], [5.34, 4.25, 5.643], [1.917, 6.306, 10.092], [9.28, 3.623, 8.946], [6.889, 1.555, 8.853], [7.508, 6.747, 4.123], [0.772, 1.671, 8.764], [0.61, 7.941, 4.599], [8.143, 5.136, 1.784], [1.904, 10.212, 7.841], [0.582, 3.788, 10.573], [7.563, 9.09, 8.913], [9.762, 7.566, 2.349], [6.142, 2.738, 2.6], [10.347, 10.294, 9.573], [4.182, 7.064, 0.963], [7.045, 6.241, 8.861], [8.962, 9.395, 4.487], [8.031, 2.624, 5.529], [3.574, 2.659, 3.943], [4.398, 2.273, 0.938], [7.62, 9.14, 0.219], [9.584, 7.261, 7.516], [3.435, 4.471, 10.458], [3.456, 0.105, 5.39], [1.519, 6.838, 1.921], [7.366, 10.359, 2.271], [8.673, 10.894, 7.013], [7.672, 2.535, 0.278], [10.192, 2.222, 6.541], [2.394, 9.483, 1.149], [2.316, 2.68, 6.575]]}}, "structure_relaxed_by_dft": {"cubic_cell_side_angstrom": 11.037, "positions_angstrom": {"H": [[2.098, 10.261, 2.351], [6.676, 0.551, 2.001], [7.292, 2.023, 3.175], [1.709, 7.174, 8.919], [10.515, 8.382, 7.664], [5.691, 8.471, 5.408], [6.199, 7.011, 3.433], [9.875, 5.114, 5.449], [9.825, 8.703, 1.426], [11.009, 10.101, 2.003], [5.832, 6.855, 9.452], [6.673, 5.332, 7.787], [4.25, 8.183, 9.389], [4.72, 4.455, 7.011], [9.239, 7.167, 6.076], [2.023, 8.331, 4.682], [8.139, 1.154, 0.516], [1.679, 8.754, 7.961], [7.363, 6.822, 5.547], [8.731, 4.417, 7.814], [3.933, 8.524, 7.07], [6.149, 4.12, 3.057], [6.82, 5.485, 1.196], [4.073, 6.828, 4.132], [6.796, 0.504, 9.89], [6.238, 5.356, 5.429], [1.386, 0.212, 0.68], [6.423, 9.538, 3.125], [3.411, 10.618, 4.003], [4.996, 10.735, 1.501], [5.179, 9.888, 10.385], [10.296, 6.025, 7.861], [4.874, 6.09, 1.878], [4.531, 3.871, 9.641], [8.221, 1.409, 4.71], [5.208, 8.072, 0.586], [9.077, 9.496, 0.001], [1.249, 9.214, 0.272], [0.326, 6.888, 5.598], [2.682, 4.108, 6.679], [2.205, 5.832, 5.239], [7.605, 7.716, 0.604], [10.802, 8.921, 9.88], [9.789, 7.169, 9.958], [7.649, 5.426, 9.978]], "N": [[7.891, 2.769, 9.602], [8.614, 3.568, 1.293], [8.672, 7.927, 3.639], [8.109, 7.503, 8.398], [0.309, 7.398, 2.982], [0.327, 0.716, 3.992], [7.938, 9.784, 5.844], [10.287, 3.327, 3.583], [0.668, 2.124, 10.368], [3.399, 1.848, 5.472], [6.146, 9.403, 7.938], [1.93, 10.638, 6.146], [2.878, 7.887, 1.685], [5.247, 1.758, 8.235], [10.643, 9.32, 4.933], [0.721, 2.62, 5.858], [3.954, 1.167, 10.702], [8.884, 10.185, 8.571], [8.159, 5.307, 3.472], [4.562, 2.013, 2.714], [10.131, 0.469, 6.4], [10.303, 1.404, 1.583], [4.113, 4.231, 4.452], [0.631, 10.999, 8.654], [1.873, 4.6, 9.766], [6.266, 2.777, 5.716], [9.354, 6.237, 1.32], [0.817, 6.592, 0.33], [3.574, 6.182, 10.671], [10.171, 4.591, 10.073], [0.484, 3.901, 1.238], [7.453, 1.054, 7.267], [8.799, 10.592, 3.22], [5.149, 10.967, 5.915], [10.441, 2.568, 8.188], [2.299, 5.484, 2.647], [3.288, 3.576, 0.869], [3.462, 10.563, 8.519], [2.012, 2.832, 3.291], [2.378, 1.985, 8.159], [6.073, 2.698, 0.848]], "Si": [[6.231, 9.596, 6.188], [0.331, 10.803, 5.421], [4.228, 10.571, 0.241], [0.603, 2.41, 4.162], [3.18, 5.65, 4.136], [3.771, 1.194, 8.94], [10.153, 3.076, 1.895], [10.344, 0.15, 2.736], [4.471, 9.157, 8.318], [0.098, 0.78, 0.221], [2.004, 3.936, 1.998], [9.121, 4.296, 4.467], [10.224, 6.147, 10.895], [5.805, 1.379, 6.625], [5.335, 4.238, 5.683], [1.941, 6.319, 10.085], [9.283, 3.634, 8.937], [6.897, 1.548, 8.851], [7.498, 6.762, 4.089], [0.779, 1.67, 8.763], [0.6, 7.94, 4.599], [8.129, 5.149, 1.768], [1.903, 10.198, 7.83], [0.593, 3.796, 10.568], [7.562, 9.078, 8.911], [9.764, 7.573, 2.333], [6.15, 2.73, 2.608], [10.349, 10.287, 9.573], [4.21, 7.051, 0.983], [7.048, 6.235, 8.891], [8.959, 9.398, 4.481], [8.038, 2.634, 5.509], [3.574, 2.67, 3.955], [4.397, 2.275, 0.941], [7.63, 9.144, 0.215], [9.579, 7.261, 7.495], [3.457, 4.467, 10.457], [3.459, 0.108, 5.375], [1.525, 6.834, 1.917], [7.346, 10.332, 2.267], [8.677, 10.876, 7.008], [7.673, 2.524, 0.278], [10.185, 2.212, 6.543], [2.411, 9.466, 1.144], [2.309, 2.701, 6.58]]}}, "run_times": ["melt and quenches on learned NEPs in LAMMPS, and an anneal on PET-MAD-S 1.6, 6 runs (130 to 131 atoms): 3,680 to 7,688 s each on 4 vCPUs (AMD EPYC, Intel Xeon).", "r²SCAN+rVV10 relaxation in VASP, 6 runs (130 to 131 atoms): 403 to 1,788 s each on 16 vCPUs (AMD EPYC, Intel Xeon).", "r²SCAN response to a field in VASP, 4 runs (130 to 131 atoms): 883 to 1,765 s each on 16 vCPUs (AMD EPYC).", "r²SCAN+rVV10 force constants in VASP, 3 runs (130 to 131 atoms): 649 to 857 s each on 16 vCPUs (AMD EPYC, Intel Xeon).", "r²SCAN+rVV10 elastic constants in VASP, 6 runs (130 to 131 atoms): 666 to 2,318 s each on 16 vCPUs (AMD EPYC, Intel Xeon).", "HSE06 levels in VASP, 4 runs (130 to 131 atoms): 73 to 127 s each on 16 vCPUs (AMD EPYC, Intel Xeon).", "r²SCAN optical spectrum in VASP, 4 runs (130 to 131 atoms): 494 to 860 s each on 16 vCPUs (AMD EPYC, Intel Xeon).", "r²SCAN+rVV10 force constants in VASP, with no result: 322 s on 16 vCPUs (Intel Xeon)."]}